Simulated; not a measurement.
{"material": "amorphous In₇₂Zn₂₂W₆ oxide", "family": "amorphous oxide semiconductors", "design": {"base": "In", "second": "W", "second_percent": 6, "third": "Zn", "third_percent": 22, "fourth": null, "fourth_percent": 0}, "nominal_atomic_percent": {"In": 29.03, "O": 59.68, "W": 2.42, "Zn": 8.87}, "method": "One cell of this glass, which learned potentials quenched from the melt and DFT then relaxed. One cell's values scatter about the glass's. Springs kept the hot anions from pairing. So fast a quench leaves more disorder than a real glass has, and the composition may really crystallise or unmix. VASP then calculated the cells in r²SCAN+rVV10 at one k-point, without spin. A cell counts as relaxed if no force is over 0.15 eV/Å. A learned potential proposes how the ions follow a strain or a field, and directions in which it slides are pinned. That can leave one cell's modulus a fifth too high. The moduli are Voigt's averages, an upper bound. Neighbours are counted within 1.32 times the cation's usual distance to its three nearest anions, and their means are over the cations. The mean bond length averages each kind of bond's median. The formation energy is from the elements' crystals and molecules, whose runs had their own cutoff and k-meshes, with no correction. The electrons' responses are plain r²SCAN's. ε∞ is from our DFT code, by perturbation theory on a 3×3×3 mesh, with the cells as VASP had relaxed them. The ions' part of κ is VASP's, with Born charges from a finite field at one k-point. The spectrum is VASP's, of independent electrons on a 3×3×3 mesh, with the empty bands raised by HSE06's shift. Tauc's line is fitted where α is 30,000 to 200,000 per cm, and no gap is given where it ends well below the cells' lowest transitions. The index is at 633 nm, from our DFT code's ε∞, with that spectrum's dispersion.", "check_against_measurements": {"summary": "Against measurements on dense films and bulk glasses of oxides and oxynitrides, this method's mean error, and its root-mean-square error in a change, were: density 1% low and 5% (45 cases); Young's modulus 18% low and 21% (29 cases); index 1% high and 3% (34 cases); dielectric constant κ 3% low and 37% (76 cases); Tauc gap 13% low and 23% (31 cases, and 1 with no value). Over amorphous materials of all sorts, they were 1% high and 2% for 50 bond lengths, and 1% high and 13% for 53 coordination numbers. No formation energy or thermal conductivity was compared. Those cases had ε∞ from VASP's finite field at one k-point, so the index and κ with our DFT code's ε∞ haven't been compared with measurements.", "properties": {"density": {"bar": "met", "least_change_taken_as_resolved": "12%"}, "Young's modulus": {"bar": "missed, with an error in a change of 21% (23% among films), against a bar of 11% and 64% for predicting no change", "least_change_taken_as_resolved": "26%"}, "refractive index": {"bar": "missed, with an error in a change of 4.1% among films, against a bar of 3.5% and 19% for predicting no change", "least_change_taken_as_resolved": "7%"}, "dielectric constant κ": {"bar": "missed, with an error in a change of 37% (45% among films), against a bar of 15% and 90% for predicting no change", "least_change_taken_as_resolved": "57%"}, "mean bond length": {"bar": "missed, with an error in a change of 2.7% among films, against a bar of 2% and 22% for predicting no change", "least_change_taken_as_resolved": "4%"}, "mean coordination number": {"bar": "missed, with an error in a change of 13% (15% among films), against a bar of 10% and 69% for predicting no change", "least_change_taken_as_resolved": "17%"}}}, "atoms_in_the_cell": {"In": 30, "O": 60, "W": 2, "Zn": 9}, "density_g_per_cm3": 6.631, "youngs_modulus_gpa": 100.741, "mean_coordination": 5.244, "mean_bond_length_angstrom": 2.115, "formation_energy_ev_per_atom": -1.772, "static_dielectric_constant": 15.958, "refractive_index": 2.17, "bulk_modulus_gpa": 99.91, "shear_modulus_gpa": 37.817, "electronic_dielectric_constant": 4.43, "hse06_gap_between_levels_at_gamma_ev": 2.293, "failures": [], "structure_from_the_learned_potential": {"cubic_cell_side_angstrom": 11.052, "positions_angstrom": {"In": [[10.365, 0.525, 8.134], [4.037, 3.876, 6.68], [0.632, 4.418, 6.464], [2.664, 5.53, 9.615], [5.875, 3.916, 9.268], [0.515, 7.706, 8.717], [10.854, 9.287, 5.78], [7.989, 9.358, 7.955], [2.521, 2.056, 9.053], [7.544, 0.49, 5.541], [0.811, 10.936, 11.038], [2.354, 5.283, 3.48], [0.734, 7.744, 1.017], [9.777, 10.614, 2.825], [2.35, 2.953, 0.994], [4.532, 1.794, 3.655], [6.735, 4.335, 4.718], [2.292, 10.622, 2.801], [4.641, 9.63, 5.414], [1.828, 1.341, 5.813], [5.268, 1.241, 0.573], [10.53, 3.347, 9.767], [8.227, 2.605, 1.808], [6.195, 7.465, 10.672], [5.697, 6.746, 7.605], [8.426, 3.763, 7.394], [4.116, 7.836, 2.665], [3.54, 9.019, 10.431], [7.552, 8.125, 4.576], [5.034, 0.38, 8.212]], "O": [[9.678, 1.624, 3.036], [9.65, 7.697, 4.827], [6.068, 3.316, 0.237], [7.078, 0.838, 1.657], [1.557, 3.849, 10.202], [1.267, 3.968, 2.362], [0.779, 10.989, 6.809], [5.806, 8.7, 3.69], [0.395, 10.209, 3.966], [7.384, 7.714, 6.669], [9.511, 4.948, 8.892], [9.109, 2.438, 11.008], [2.124, 7.425, 10.206], [2.086, 9.518, 0.936], [6.782, 5.848, 9.355], [2.676, 5.149, 5.551], [9.593, 4.983, 6.024], [4.511, 5.677, 2.941], [3.16, 9.16, 3.984], [5.726, 0.35, 4.56], [4.948, 8.099, 9.123], [6.491, 4.845, 6.737], [4.51, 2.448, 8.281], [1.201, 1.128, 1.621], [6.084, 0.307, 9.985], [8.089, 10.102, 3.899], [10.236, 2.632, 7.725], [6.657, 3.737, 2.698], [10.159, 6.791, 2.25], [4.149, 3.17, 2.114], [2.499, 1.393, 3.925], [9.421, 4.25, 3.213], [3.407, 1.724, 10.848], [1.503, 8.4, 6.827], [7.846, 6.086, 4.105], [6.518, 5.987, 1.136], [4.42, 7.661, 6.216], [9.164, 10.63, 6.502], [0.4, 2.794, 5.058], [7.911, 2.587, 5.482], [1.349, 5.854, 7.895], [3.187, 10.658, 9.161], [4.393, 0.2, 2.19], [2.207, 6.961, 2.26], [3.579, 0.071, 6.533], [7.28, 2.556, 8.579], [0.307, 9.767, 9.373], [4.932, 3.296, 4.974], [9.875, 8.198, 7.571], [4.071, 5.072, 0.226], [7.953, 8.243, 9.846], [6.366, 10.379, 6.98], [0.594, 1.434, 9.655], [0.409, 5.77, 4.467], [10.434, 7.303, 10.511], [8.83, 10.81, 9.316], [2.127, 2.928, 7.175], [10.366, 9.726, 1.075], [4.921, 8.524, 0.881], [4.264, 5.166, 8.332]], "W": [[9.807, 5.95, 3.751], [5.336, 4.676, 1.508]], "Zn": [[8.783, 6.418, 9.774], [9.537, 9.242, 10.439], [2.644, 6.924, 6.379], [9.123, 6.701, 6.684], [6.264, 10.488, 2.802], [9.605, 2.8, 4.688], [7.814, 1.283, 9.971], [0.587, 2.301, 3.115], [2.289, 9.972, 7.615]]}}, "structure_relaxed_by_dft": {"cubic_cell_side_angstrom": 11.031, "positions_angstrom": {"In": [[10.348, 0.53, 8.106], [4.015, 3.863, 6.683], [0.645, 4.422, 6.425], [2.676, 5.53, 9.599], [5.861, 3.903, 9.286], [0.51, 7.667, 8.683], [10.83, 9.266, 5.757], [7.971, 9.347, 7.945], [2.519, 2.028, 9.041], [7.532, 0.494, 5.503], [0.835, 10.88, 10.998], [2.41, 5.167, 3.418], [0.755, 7.696, 1.016], [9.759, 10.595, 2.795], [2.281, 2.928, 0.994], [4.544, 1.86, 3.6], [6.713, 4.355, 4.719], [2.283, 10.628, 2.804], [4.641, 9.629, 5.4], [1.835, 1.331, 5.788], [5.282, 1.175, 0.517], [10.515, 3.352, 9.746], [8.212, 2.614, 1.835], [6.191, 7.437, 10.682], [5.688, 6.732, 7.598], [8.401, 3.75, 7.387], [4.091, 7.842, 2.676], [3.548, 9.005, 10.409], [7.528, 8.106, 4.567], [5.028, 0.381, 8.168]], "O": [[9.632, 1.609, 3.068], [9.64, 7.658, 4.803], [5.964, 3.283, 0.285], [7.11, 0.812, 1.598], [1.567, 3.849, 10.169], [1.146, 3.974, 2.305], [0.777, 10.967, 6.784], [5.787, 8.704, 3.686], [0.393, 10.198, 3.95], [7.366, 7.703, 6.661], [9.509, 4.949, 8.841], [9.085, 2.488, 11.007], [2.124, 7.422, 10.178], [2.108, 9.485, 0.95], [6.772, 5.826, 9.38], [2.685, 5.118, 5.507], [9.578, 4.956, 5.982], [4.585, 5.738, 2.986], [3.143, 9.172, 3.986], [5.711, 0.385, 4.526], [4.947, 8.073, 9.119], [6.517, 4.858, 6.751], [4.51, 2.442, 8.281], [1.166, 1.105, 1.61], [6.092, 0.235, 9.924], [8.085, 10.073, 3.885], [10.204, 2.619, 7.716], [6.561, 3.641, 2.721], [10.15, 6.757, 2.229], [3.952, 3.378, 2.23], [2.512, 1.427, 3.901], [9.34, 4.225, 3.195], [3.425, 1.765, 10.849], [1.497, 8.38, 6.803], [7.817, 6.076, 4.092], [6.577, 5.963, 1.178], [4.413, 7.663, 6.211], [9.144, 10.61, 6.483], [0.397, 2.776, 5.054], [7.875, 2.591, 5.493], [1.364, 5.838, 7.863], [3.175, 10.67, 9.167], [4.385, 0.252, 2.165], [2.221, 6.899, 2.253], [3.568, 0.067, 6.529], [7.271, 2.55, 8.606], [0.343, 9.731, 9.323], [4.947, 3.278, 5.01], [9.851, 8.172, 7.544], [4.125, 5.183, 0.221], [7.928, 8.229, 9.829], [6.355, 10.354, 6.941], [0.59, 1.43, 9.653], [0.421, 5.702, 4.432], [10.428, 7.259, 10.487], [8.84, 10.782, 9.31], [2.116, 2.913, 7.166], [10.367, 9.683, 1.063], [4.926, 8.514, 0.89], [4.269, 5.156, 8.32]], "W": [[9.795, 5.925, 3.74], [5.328, 4.708, 1.532]], "Zn": [[8.761, 6.399, 9.75], [9.524, 9.196, 10.419], [2.641, 6.911, 6.331], [9.087, 6.666, 6.667], [6.263, 10.48, 2.788], [9.577, 2.812, 4.711], [7.824, 1.263, 9.984], [0.547, 2.297, 3.111], [2.26, 9.95, 7.627]]}}, "run_times": ["r²SCAN response to a field in our DFT code, 4 runs (98 to 101 atoms): 32 to 35 s each on one H100."]}